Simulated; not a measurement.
{"formula": "BaLaMn2S5", "space_group": "P4/mmm", "property": "magnetic moments under pressure", "method": {"name": "r²SCAN, from cells of slightly less and more volume with the shape and atoms relaxed, at 0 K", "program": "dft", "known_error": "In our tests of r²SCAN on three strongly magnetic metals, the net moment's fall with pressure was within 12% of the measured one in two of them, but three times too small in YFe₂, and in 29 crystals whose d ln m/d ln V was 1 or more, another meta-GGA found no magnetic order in half, and typically differed by a factor of two in the rest."}, "notes": ["The remaining notes are on the crystal's structure and ground state.", "Without a U, r²SCAN can turn an insulating sulfide or selenide with moments into a metal, as r²SCAN did GaV₄S₈ in our tests, though most such metals had no gap in HSE06 either.", "r²SCAN can give a metal moments that are too large, or that the real one lacks, and can choose the wrong order."], "caution": "The crystal's structure or ground state is in some doubt; see the notes after the results.", "values": {"log_moment_slope_with_log_volume": 0.3, "hydrostatic_bulk_modulus_GPa": 59.3}, "structure": {"cell": {"a": 4.747, "c": 9.197}, "sites": [["Ba", "1a", 0, 0, 0], ["La", "1b", 0, 0, 0.5], ["Mn", "2h", 0.5, 0.5, 0.2543], ["S", "1c", 0.5, 0.5, 0], ["S", "4i", 0, 0.5, 0.3031]], "relaxed_in": "r²SCAN", "starting_structure": "a calculated one from the Open Quantum Materials Database"}, "ground_state": {"method": "r²SCAN", "program": "dft", "energy_above_hull_meV_per_atom": 19, "magnetic_order": "antiferromagnetic"}, "notes_on_the_results": {"notes": ["With 2% less and more volume (steps of 0.02 in ln V), and the shape and atoms relaxed, in the same magnetic order, the pressure changes by +1.23 and −1.15 GPa, which is a bulk modulus of 59.3 GPa. Each 1% of volume changes a by 0.23% and c by 0.53%.", "The integral of the spin density's size, which is 1.00 μB per atom, changes by −0.60% when squeezed and by +0.60% when stretched, so d ln m/d ln V is 0.30.", "The remaining notes are on the crystal's structure and ground state.", "The Mn ions lie on a symmetry axis and, by a rough count from the net moment, may have their d level partly filled, and no run started from a Jahn–Teller distortion that alternates from ion to ion. So r²SCAN could have missed a gap that needs such a distortion, or an order of the orbitals or charges."]}, "run_times": {"this_property": ["r²SCAN relaxation in a fixed cell, 5 runs (9 atoms, 432 k-points, spin-polarised): from 11 s (1 step) to 28 s (2 steps) on 16 vCPUs, summing to 1.7 min."]}}